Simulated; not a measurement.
{"material": "amorphous SiO₂/largely crystalline HfO₂ with an oxide layer of 50% Mg and 50% W, at 3.6×10¹⁴ cations/cm²", "family": "thinner and thicker dipole layers between amorphous silica and largely crystalline hafnia", "design": {"dopant": "Mg", "codopant": "W", "share": 50, "cations": 4}, "added_cations_1e14_per_cm2": {"Mg": 1.81, "W": 1.81}, "method": "Learned potentials made this structure. NEP89 quenched the two films, and PET-MAD relaxed them, and then, with every mass set to 25 u, melted the middle of the stack at 5000 K, held it at 3200 K for 4.5 ps, cooled it to 1400 K in 9 ps and then to 100 K, and relaxed it. r²SCAN at 500 eV (PAW, Γ point, dipole correction) then relaxed it for up to 12 steps, towards 0.12 eV/Å. Atoms tagged 0 stayed where the potentials put them, and those tagged 2 moved as one body. The undoped stacks' and crystalline oxides' values were calculated beforehand in the DFT code, with the same PAW files. A threshold shift is the vacuum step of a blank, which is the same stack with a layer of HfO₂, less this stack's. The blank's layer has as many cations as this one. What HSE06 adds to the blank is taken from a blank with eight. No cell was tested for whether bonds still join the silica to the hafnia.", "check_against_measurements": "At this dose the method failed its check. With La, Al and Y, mean shifts from the blank were 0.165 V off, where predicting no shift gives 0.166, though the three came out in the measured order. From the stack with no layer, which wasn't the check's zero, they were 0.05 V off. The measured values were interpolated or scaled from other doses, and the other elements and quantities are unchecked at this one. Measured with Mg alone, in other stacks: −0.2 V (Ritzenthaler et al., ICICDT 2015) and −0.5 V (Sato et al., VLSI Symposium 2008), both at unknown doses. No measured shift was compared for W.", "limits": "There is no silicon channel, gate metal or fixed charge, and the layer was put at the interface by hand. The potentials have no explicit long-range electrostatics. PET-MAD's energies favour large dipoles more than r²SCAN's do, so it probably exaggerates differences between layers. The slab's free faces can set its gap. The melt's height is fixed by an assumed volume for each oxide, which the added thickness mostly repeats.", "note": "This is one small glass. Its step scatters from glass to glass by 0.6 to 1.2 V, depending on the layer, so only the mean of many is a prediction. A state's shares are as the DFT code divides it among the atoms, and another division would give other shares.", "zero_of_the_shifts": "The blank only adds HfO₂ to HfO₂, which should shift nothing, yet its vacuum step lies 0.21 ± 0.05 V from that of the stack with no layer, for an unknown cause. So the zero of these shifts is unsure by about that much, and those from the blank were mostly more negative than the measured ones.", "threshold_shift_of_all_cells_V": {"mean": -0.209, "standard_error": 0.069, "cells": 128, "mean_from_the_stack_with_no_layer": 0.004}, "r2SCAN": {"vacuum_step_hafnia_less_silica_eV": -1.55, "slab_gap_eV": 3.344, "highest_filled_state_shares": {"Si": 0.0, "O": 0.95, "Hf": 0.04, "Mg": 0.0, "W": 0.0}, "lowest_empty_state_shares": {"Si": 0.01, "O": 0.38, "Hf": 0.05, "Mg": 0.0, "W": 0.55}, "threshold_shift_V": 0.194, "largest_force_left_eV_per_angstrom": 0.114, "dopants": {"Mg": {"effective_coordination_number": 4.33, "oxygen_bond_angstrom": 2.001, "share_of_its_oxygens_on_Si": 0.33, "share_of_its_oxygens_on_Hf": 0.78}, "W": {"effective_coordination_number": 4.81, "oxygen_bond_angstrom": 1.838, "share_of_its_oxygens_on_Si": 0.1, "share_of_its_oxygens_on_Hf": 0.8}}, "Si_O_Si_bridges": 43, "oxygens_on_one_Si": 10, "O_O_bonds": 0}, "structure_from_the_learned_potentials": {"cell_angstrom": [10.5, 10.5, 28.0], "elements": "Si Si O O O O Si Si O Si Si Si O O Si O O O O O Si Si Si O Si Si O O Si Si O Si O O O O O Si Si O O O O O O O O O O O Si O Si O O O Si O O O Si O O O O O O O O Si Si O O O O O O O O Hf Hf O Hf Hf O O Hf O O Hf Hf O O O Hf O O O O O O O Hf O O Hf Hf Hf Hf O O Hf Hf O O O Hf Hf O O O O O O Hf O O Hf Hf O O O O Hf O O Hf O O O Hf O Hf O O O O O O O O Mg O Mg W W", "tags": "010100010111011111010101011000001110111100011011101101011010000110011010122222112222222112211212121211111112222112212221112122121212211111221111111111111111", "positions_angstrom": [[0.085, 1.847, 6.291], [0.999, 8.135, 9.372], [5.733, 1.923, 8.954], [1.836, 2.851, 11.367], [9.48, 2.924, 5.66], [9.494, 8.159, 6.231], [8.336, 3.964, 6.287], [0.936, 8.596, 12.479], [6.788, 7.422, 6.001], [3.245, 3.658, 11.261], [6.87, 1.95, 10.122], [4.466, 1.9, 13.344], [6.843, 3.628, 5.712], [9.545, 5.775, 15.266], [6.012, 7.62, 10.772], [2.981, 5.142, 11.87], [7.616, 7.964, 10.565], [9.851, 8.678, 12.903], [8.656, 5.58, 6.183], [6.315, 6.37, 14.517], [0.212, 9.227, 6.582], [0.287, 3.444, 11.411], [4.4, 2.756, 8.559], [8.324, 5.497, 10.298], [8.275, 7.118, 6.663], [8.637, 6.976, 9.752], [1.239, 8.79, 10.856], [4.267, 8.167, 5.22], [3.259, 9.254, 5.97], [3.869, 7.798, 8.338], [1.657, 8.867, 5.859], [5.261, 3.991, 5.973], [5.501, 2.448, 14.431], [5.964, 6.041, 11.208], [1.66, 9.854, 13.238], [4.216, 2.88, 5.348], [1.533, 7.138, 12.938], [6.286, 10.156, 12.321], [2.019, 3.776, 15.604], [3.665, 3.576, 9.721], [1.594, 2.156, 5.742], [10.28, 0.24, 6.095], [2.362, 7.375, 8.766], [4.925, 7.892, 9.584], [4.158, 0.109, 15.879], [8.092, 7.309, 8.283], [8.328, 1.664, 9.465], [4.402, 2.866, 12.06], [6.803, 3.439, 10.758], [3.715, 9.208, 7.541], [7.186, 4.918, 11.319], [7.505, 9.88, 13.332], [5.203, 6.975, 5.899], [7.733, 4.755, 12.804], [8.313, 3.641, 7.867], [4.12, 5.665, 16.134], [8.985, 9.606, 13.964], [0.012, 2.103, 7.893], [10.249, 7.133, 9.695], [4.516, 6.73, 7.339], [3.172, 1.799, 6.019], [5.078, 5.465, 5.273], [3.427, 1.845, 7.63], [0.405, 4.893, 12.154], [10.11, 3.524, 9.956], [3.462, 0.288, 5.463], [4.916, 3.97, 7.586], [5.636, 8.741, 11.879], [6.652, 0.728, 11.168], [9.313, 2.744, 8.761], [1.726, 5.533, 12.875], [0.502, 9.185, 8.201], [2.865, 3.156, 18.998], [4.26, 4.331, 20.967], [1.784, 2.576, 22.725], [4.593, 6.081, 22.779], [9.843, 2.574, 22.78], [1.784, 6.078, 22.726], [4.792, 0.978, 18.164], [9.063, 2.231, 17.119], [3.15, 9.578, 21.252], [7.033, 9.58, 22.724], [5.738, 7.827, 22.354], [0.486, 4.323, 22.355], [4.26, 0.829, 20.968], [1.732, 7.829, 20.766], [0.485, 7.824, 22.353], [9.786, 0.47, 14.186], [0.275, 2.207, 18.474], [0.489, 0.824, 22.355], [8.401, 9.577, 21.252], [5.715, 9.283, 18.943], [2.916, 6.044, 19.117], [9.513, 0.825, 20.967], [7.925, 4.854, 14.786], [6.983, 7.824, 20.767], [9.946, 0.408, 16.823], [1.784, 9.576, 22.725], [0.266, 9.324, 18.733], [7.034, 6.08, 22.726], [0.175, 7.834, 16.896], [2.946, 8.031, 17.077], [3.849, 4.595, 17.948], [1.678, 4.608, 16.988], [5.552, 3.449, 17.703], [1.647, 7.688, 18.544], [0.918, 4.07, 18.818], [3.149, 6.08, 21.252], [5.735, 0.827, 22.354], [4.592, 9.577, 22.779], [7.03, 2.576, 22.724], [0.86, 1.423, 13.654], [5.103, 1.918, 16.331], [9.843, 6.075, 22.777], [1.733, 4.327, 20.769], [4.97, 0.336, 13.04], [8.4, 2.574, 21.253], [8.4, 6.075, 21.252], [4.59, 2.581, 22.78], [5.629, 8.07, 16.791], [2.791, 9.628, 19.1], [8.117, 6.09, 19.206], [9.51, 4.323, 20.968], [8.315, 9.877, 18.83], [3.15, 2.58, 21.252], [6.982, 0.826, 20.768], [0.323, 6.091, 18.75], [5.735, 4.328, 22.356], [7.146, 4.38, 18.546], [6.98, 4.329, 20.769], [5.529, 5.79, 18.723], [1.733, 0.83, 20.767], [9.511, 7.826, 20.965], [6.592, 7.471, 18.683], [8.205, 7.814, 17.502], [9.382, 4.162, 17.876], [6.676, 0.648, 18.742], [7.901, 2.443, 19.023], [4.261, 7.829, 20.965], [9.843, 9.575, 22.779], [9.399, 6.126, 17.213], [7.402, 5.383, 16.781], [4.154, 9.536, 17.601], [8.838, 9.019, 15.468], [4.033, 8.047, 14.33], [10.154, 2.354, 12.392], [0.92, 2.624, 15.277], [3.443, 3.159, 16.163], [2.957, 1.548, 13.802], [2.066, 4.793, 14.302], [8.462, 3.108, 15.49], [1.182, 0.547, 18.937], [7.123, 1.244, 16.875], [3.451, 9.948, 14.116], [4.967, 7.043, 15.427], [9.479, 9.232, 17.32]]}, "structure_after_r2SCAN": {"cell_angstrom": [10.5, 10.5, 28.0], "elements": "Si Si O O O O Si Si O Si Si Si O O Si O O O O O Si Si Si O Si Si O O Si Si O Si O O O O O Si Si O O O O O O O O O O O Si O Si O O O Si O O O Si O O O O O O O O Si Si O O O O O O O O Hf Hf O Hf Hf O O Hf O O Hf Hf O O O Hf O O O O O O O Hf O O Hf Hf Hf Hf O O Hf Hf O O O Hf Hf O O O O O O Hf O O Hf Hf O O O O Hf O O Hf O O O Hf O Hf O O O O O O O O Mg O Mg W W", "tags": "010100010111011111010101011000001110111100011011101101011010000110011010122222112222222112211212121211111112222112212221112122121212211111221111111111111111", "positions_angstrom": [[0.085, 1.847, 6.291], [0.992, 8.127, 9.352], [5.733, 1.923, 8.954], [1.775, 2.812, 11.445], [9.48, 2.924, 5.66], [9.494, 8.159, 6.231], [8.336, 3.964, 6.287], [0.883, 8.614, 12.417], [6.788, 7.422, 6.001], [3.19, 3.622, 11.268], [6.866, 1.981, 10.113], [4.414, 1.938, 13.366], [6.843, 3.628, 5.712], [9.165, 5.745, 15.294], [6.005, 7.661, 10.764], [2.911, 5.106, 11.867], [7.609, 7.992, 10.56], [9.81, 8.653, 12.882], [8.656, 5.58, 6.183], [6.011, 6.298, 14.479], [0.212, 9.227, 6.582], [0.219, 3.43, 11.392], [4.4, 2.756, 8.559], [8.324, 5.524, 10.335], [8.275, 7.118, 6.663], [8.631, 6.992, 9.756], [1.193, 8.829, 10.808], [4.267, 8.167, 5.22], [3.259, 9.254, 5.97], [3.869, 7.798, 8.338], [1.657, 8.867, 5.859], [5.261, 3.991, 5.973], [5.311, 2.566, 14.531], [5.938, 6.082, 11.192], [1.614, 9.88, 13.135], [4.216, 2.88, 5.348], [1.478, 7.152, 12.834], [6.26, 10.208, 12.304], [1.71, 3.872, 15.554], [3.598, 3.519, 9.724], [1.594, 2.156, 5.742], [10.28, 0.24, 6.095], [2.362, 7.375, 8.766], [4.921, 7.919, 9.575], [3.823, 0.132, 15.878], [8.092, 7.309, 8.283], [8.334, 1.675, 9.485], [4.382, 2.871, 12.059], [6.768, 3.482, 10.707], [3.715, 9.208, 7.541], [7.142, 4.948, 11.3], [7.518, 9.942, 13.248], [5.203, 6.975, 5.899], [7.613, 4.738, 12.804], [8.313, 3.641, 7.867], [3.751, 5.738, 16.152], [8.948, 9.597, 13.928], [0.012, 2.103, 7.893], [10.248, 7.121, 9.677], [4.516, 6.73, 7.339], [3.172, 1.799, 6.019], [5.078, 5.465, 5.273], [3.427, 1.845, 7.63], [0.326, 4.884, 12.108], [10.129, 3.556, 9.909], [3.462, 0.288, 5.463], [4.916, 3.97, 7.586], [5.605, 8.794, 11.86], [6.598, 0.775, 11.152], [9.313, 2.744, 8.761], [1.632, 5.551, 12.818], [0.502, 9.185, 8.201], [2.42, 3.231, 19.003], [3.747, 4.39, 20.98], [1.27, 2.634, 22.738], [4.079, 6.139, 22.792], [9.329, 2.632, 22.793], [1.27, 6.137, 22.739], [4.324, 1.02, 18.181], [8.614, 2.254, 17.175], [2.636, 9.636, 21.265], [6.519, 9.638, 22.737], [5.224, 7.885, 22.367], [-0.027, 4.382, 22.368], [3.747, 0.887, 20.981], [1.219, 7.887, 20.779], [-0.028, 7.883, 22.366], [9.826, 0.401, 14.2], [-0.14, 2.249, 18.45], [-0.025, 0.883, 22.368], [7.887, 9.635, 21.265], [5.203, 9.316, 18.954], [2.44, 6.085, 19.13], [8.999, 0.884, 20.98], [7.597, 4.772, 14.78], [6.469, 7.883, 20.78], [9.473, 0.437, 16.865], [1.27, 9.635, 22.738], [-0.232, 9.35, 18.748], [6.521, 6.138, 22.739], [-0.242, 7.847, 16.914], [2.483, 8.078, 17.101], [3.437, 4.678, 17.964], [1.267, 4.647, 16.944], [5.104, 3.482, 17.794], [1.186, 7.73, 18.55], [0.496, 4.122, 18.793], [2.636, 6.139, 21.265], [5.222, 0.886, 22.367], [4.078, 9.636, 22.792], [6.517, 2.635, 22.737], [0.794, 1.437, 13.539], [4.678, 1.964, 16.372], [9.33, 6.133, 22.79], [1.219, 4.386, 20.782], [4.988, 0.39, 13.105], [7.886, 2.633, 21.266], [7.886, 6.134, 21.265], [4.076, 2.639, 22.793], [5.229, 8.105, 16.765], [2.305, 9.691, 19.101], [7.658, 6.167, 19.207], [8.997, 4.382, 20.981], [7.784, 9.85, 18.829], [2.636, 2.638, 21.265], [6.469, 0.885, 20.781], [-0.125, 6.117, 18.745], [5.221, 4.387, 22.368], [6.705, 4.431, 18.57], [6.467, 4.387, 20.782], [5.091, 5.887, 18.706], [1.219, 0.888, 20.78], [8.998, 7.885, 20.978], [6.167, 7.557, 18.677], [7.749, 7.837, 17.41], [8.923, 4.194, 17.932], [6.196, 0.682, 18.77], [7.426, 2.49, 19.074], [3.748, 7.888, 20.978], [9.329, 9.633, 22.792], [8.96, 6.14, 17.209], [6.984, 5.327, 16.758], [3.689, 9.567, 17.598], [8.602, 9.018, 15.405], [3.792, 8.058, 14.296], [10.018, 2.318, 12.298], [0.733, 2.684, 15.092], [3.104, 3.253, 16.166], [2.899, 1.554, 13.766], [1.888, 4.911, 14.294], [8.224, 3.05, 15.467], [0.716, 0.576, 18.936], [6.679, 1.318, 16.926], [3.352, 9.98, 14.056], [4.689, 7.025, 15.392], [9.044, 9.237, 17.296]]}, "run_times": ["melt and quench of 2 cells with the learned potential PET-MAD, 64 runs (156 atoms): 2,168 to 6,032 s each on 4 vCPUs (AMD EPYC, Intel Xeon).", "r²SCAN relaxation, 128 runs (156 atoms): 76 to 901 s each on 16 vCPUs (AMD EPYC, Intel Xeon).", "HSE06 single point, 4 runs (156 atoms): 387 to 695 s each on 16 vCPUs (AMD EPYC)."]}